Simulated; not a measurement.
{"formula": "La2PtAl", "space_group": "Amm2", "property": "magnetic ground state among collinear orders", "method": {"name": "r²SCAN", "program": "dft", "known_error": "On metals with no moment on V to Ni or in an f shell in our tests, it told rightly whether a magnet has a net moment or is an antiferromagnet in 4 of 7, gave moments to 7 of 18 that have no magnetic order, and made weak magnets' moments several times too large. Its competing phases and elements may have used any of our builds. Put on one zero, their energies agreed within 0.13 meV per atom in nine of ten, but about one magnetic run in fifty ended in another state."}, "notes": ["The moments are spins alone, and a site's is that within a sphere whose radius is about 0.4 of its atom's shortest bond.", "A label such as La1 counts that element's sites, in the structure's order.", "The values with spin–orbit coupling rest on a further run, with no atom moved and the spins started along c. All the others leave it out.", "The polarisation is averaged over about 0.1 eV."], "caution": "Some of these results are doubtful; see the notes after them.", "values": {"magnetic_order": "ferromagnetic", "kind_of_order_is_decided_in_this_method": false, "net_moment_μB_per_formula_unit": 0.53, "magnetisation_T": 0.057, "site_moments_μB": {"La1": 0.08, "La2": 0.07}, "spin_polarisation_at_fermi_level_percent": 0, "with_spin_orbit": {"net_spin_moment_μB_per_formula_unit": 0.43}, "without_it_on_the_same_k_points": {"net_spin_moment_μB_per_formula_unit": 0.54}, "list_of_orders": [{"order": "parallel spins", "energy_meV_per_magnetic_atom": 0}, {"order": "no moments", "energy_meV_per_magnetic_atom": 4.7}]}, "structure": {"cell": {"a": 4.398, "b": 4.704, "c": 10.51}, "sites": [["La", "2a", 0, 0, 0], ["La", "2b", 0.5, 0, 0.2966], ["Pt", "2a", 0, 0, 0.7188], ["Al", "2b", 0.5, 0, 0.5975]], "relaxed_in": "r²SCAN", "starting_structure": "a calculated one from the Alexandria database"}, "ground_state": {"method": "r²SCAN", "program": "dft", "energy_above_hull_meV_per_atom": 73}, "notes_on_the_results": {"notes": ["By their coarse meshes of k-points, the list's energies can be several meV off.", "The magnetic order is undecided, since the lowest states are too close to rank with confidence. One of them has no moments, and the values are for another. DFT often gives a metal weak moments that the real one lacks, so this one's may not be real.", "No state is clearly lower than this one, of those found from seven collinear starts. The list's distances and energies, per La, are from rougher runs with fewer k-points, on the structure relaxed from parallel spins. With the two compared states relaxed and with the full k-points, the best other state lies 3.5 meV per La higher. Most of the moment lies outside the spheres of the atoms that count as magnetic, so these energies aren't couplings between those atoms' spins. One rougher run, whose opposed spins are slight within the atomic spheres, ended 1.9 meV per La above parallel spins, and isn't counted among the other states."]}}